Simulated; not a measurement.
{"formula": "CaSeO4", "space_group": "I4_1/a", "property": "point defect", "of": {"defect": "O vacancy"}, "method": {"name": "DD-RSH-CAM supercell at one k-point, with the atoms held where r²SCAN left them after a search in PBEsol, and corrected for its size", "program": "VASP 6.6.1, with our DFT code for the band gap and the permittivities, and pydefect 0.10.1 for the correction", "known_error": "Seven anion vacancies' levels were 0.2 eV from measured ones on average."}, "notes": ["Charges from +2 to 0 were calculated, in a supercell of 60 atoms whose images lie 9.9 Å apart. There, at one mean-value k-point, away from Γ, VASP relaxed five defect structures with PBEsol, and then, with r²SCAN, the best at each charge that the defect held. A relaxation stops, often at its first step in the second functional, once it is predicted to gain under 4 meV more in the first or 8 meV in the second, and that gain is counted. One that runs out of steps may have up to 50 meV left. The size correction (after Kumagai and Oba) uses a static permittivity of 8.7 to 10.1 by axis.", "In our tests on nine oxides of Zn, Cd or main-group metals, DD-RSH-CAM's gap was always wider than the measured one, by 0.7 eV on average. So this gap may be too wide, and levels may lie nearer one edge or both than is given.", "The remaining notes are on the crystal's structure and ground state.", "The gap in r²SCAN is typically 20 to 30% too narrow, by our tests."], "caution": "Some of these results are doubtful; see the notes after them.", "structure": {"origin_choice": 2, "cell": {"a": 5.055, "c": 11.631}, "sites": [["Ca", "4a", 0, 0.25, 0.125], ["Se", "4b", 0, 0.25, 0.625], ["O", "16f", 0.1319, 0.009, 0.7014]], "relaxed_in": "r²SCAN", "starting_structure": "a calculated one from the Materials Project"}, "values": {"host_band_gap_eV": 8.12, "stable_charges": [2, 0], "further_charges_may_be_stable": true, "transition_levels": [{"charges": "+2/0", "above_valence_band_eV": 3.24, "below_conduction_band_eV": 4.88}]}, "ground_state": {"method": "r²SCAN", "program": "our DFT code", "energy_above_hull_meV_per_atom": 0, "magnetic_order": "none"}, "notes_on_the_results": {"notes": ["VASP then ran DD-RSH-CAM on three of the defect's structures and on the perfect cell, with the atoms held. Those are the states that were stable in r²SCAN or might become so, and the hybrid hasn't tested any other charge. The valence-band top is the perfect cell's highest level, moved by r²SCAN's step from its k-point to the true top, and the gap of 8.1 eV is DD-RSH-CAM's by our DFT code. DD-RSH-CAM's share of exact exchange falls from 100% at short range to 32% at long range, which is the inverse of the crystal's electronic permittivity, and is half way between at 0.3 Å.", "As the Fermi level rises through the gap, the defect's charge goes from +2 to 0. (+2/0) lies 3.24 eV above the valence-band top and 4.88 eV below the conduction-band bottom. It takes more than one electron at once (negative U), and there the charge +1 lies 0.41 eV higher. No negative state was found to be stable in the gap.", "Counting from the valence-band top, the study from r²SCAN's energies, in HSE06's gap of 5.8 eV, has (+2/0) at 1.61 eV. That puts (+2/0) 4.17 eV below HSE06's conduction-band bottom.", "At a charge of +2, its nearest Se (at first 1.65 Å away) moves about 0.9 Å outwards. At a charge of 0, its nearest Se (at first 1.65 Å away) moves about 0.1 Å inwards.", "At a charge of +1, DD-RSH-CAM leaves a force of 2.2 eV/Å, net of any in the perfect cell, on an atom of a localised state that misses being stable by 0.41 eV, so that state might gain up to some tenths of an eV by relaxing.", "No run was made at a negative charge, since the search stops where PBEsol shows no level of the defect's own for more electrons, so such a state isn't ruled out.", "Another form of this crystal is 1 meV per atom lower, so this one may be unstable to a distortion that this supercell can't hold."]}, "run_times": {"this_property": ["Our DFT code, r²SCAN DFPT permittivity and Born charges with their ground state (12 atoms, 75 k-points, further k-points of its own for the field's response): 11 s on 16 vCPUs (AMD EPYC).", "Our DFT code, RPA@r²SCAN dielectric matrix at one q-point with its ground state (12 atoms, 9 k-points, 1,334 empty bands, 150 eV screening cutoff): 17 s on 16 vCPUs (AMD EPYC).", "Our DFT code, DD-RSH-CAM single point (12 atoms, 32 k-points): 17 s on 16 vCPUs (AMD EPYC).", "Our DFT code, DD-RSH-CAM's screened stand-in single point with band energies (12 atoms, 32 k-points, bands at 1 k-point): 24 s on 16 vCPUs (AMD EPYC).", "Our DFT code, r²SCAN single point (12 atoms, 75 k-points): 6 s on 4 vCPUs (AMD EPYC).", "Our DFT code, HSE06 single point with band energies (12 atoms, 32 k-points, bands at 1 k-point): 21 s on 16 vCPUs (AMD EPYC).", "Our DFT code, r²SCAN single point with band energies (12 atoms, 128 k-points, bands at 4 k-points): 9 s on 4 vCPUs (AMD EPYC).", "Our DFT code, r²SCAN DFPT Γ-point phonons, permittivity and Born charges with their ground state (12 atoms, 75 k-points, further k-points of its own for the field's response): 24 s on 16 vCPUs (Intel Xeon).", "pydefect, finite-size charge corrections, 8 runs: 2 s each on 4 vCPUs (Intel Xeon), summing to 16 s.", "Its runs, timed or not, include those on the perfect crystal, and the semilocal search for the defect's structures."]}}